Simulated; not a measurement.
{"formula": "TbMg2", "space_group": "P6_3/mmc", "property": "optical response and colour of a metal", "method": {"name": "r²SCAN", "program": "our DFT code", "known_error": "In our tests on 21 metals, its reflectance near 633 nm missed the measured one by 4 percentage points in the median, but by 19 to 28 in copper, TiN and AuAl₂, and in an earlier test by 38 in VN."}, "notes": ["The spectrum is that of independent particles, without local fields or spin–orbit coupling. The free electrons' damping isn't calculated, but taken as 0.1 eV. The transitions between bands are smeared by 0.1 eV, and their lifetimes, which would smooth peaks and dips, are left out.", "A reflectance is a flat surface's at normal incidence, and the colour is that of its mirror reflection in daylight. They and ε are means over polarisations. The film is free-standing and has that mean ε, and the sunlight is AM1.5G. The sphere is far smaller than the wavelength, and a value for a range is a mean over photon energy. The dip is the lowest clear local minimum from 390 to 750 nm, and its place is only rough.", "The 4f electrons of Tb are held in the core, so every transition from or to them is missing.", "The lowest plasmon is taken as the first energy at which ε₁ rises through zero with an ε₂ under 2, or under 5 if that zero is sharp. The strongest peak of energy loss can lie far higher. Over 8 eV ε₁ often grazes zero, so the plasmon can be many eV wide, and another zero could have counted. Its energy hasn't been tested against measurement.", "The remaining notes are on the crystal's structure and ground state.", "Tb is calculated as trivalent, with its 4f electrons held in the core, so their moment and levels are left out. Its PAW file is pslibrary's, regenerated with an added f projector that was set by agreement with VASP."], "structure": {"cell": {"a": 6.052, "c": 9.829}, "sites": [["Tb", "4f", "1/3", "2/3", 0.0655], ["Mg", "2a", 0, 0, 0], ["Mg", "6h", 0.829, 0.658, 0.25]], "relaxed_in": "r²SCAN", "starting_structure": "a measured one from the Crystallography Open Database"}, "values": {"unscreened_plasma_energy_of_free_electrons_eV": 3.19, "least_unscreened_plasma_energy_over_polarisations_eV": 3.0, "polarisation_of_plasmon_and_onset": "none, as they are those of the mean ε", "lowest_plasmon_eV": 11.4, "interband_onset_eV": null, "reflectance_percent": {"450 nm": 53, "550 nm": 47, "633 nm": 53, "650 nm": 54}, "permittivity_at_633_nm": {"ε1": -4.1, "ε2": 10}, "dip_in_reflectance": {"wavelength_nm": 550, "reflectance_percent": 47}, "interband_ε2": {"0.5 eV": 106, "0.75 eV": 59, "1 eV": 34, "1.25 eV": 20, "1.5 eV": 12, "2 eV": 10, "3 eV": 11, "5 eV": 5.5}, "plasmonic_quality_−ε1/ε2_at_633_nm": 0.39, "colour_CIELAB": {"L*": 75, "a*": 5, "b*": -5, "C*": 7}, "sunlight_absorbed_by_an_opaque_piece_percent": 35, "daylight_through_a_10_nm_film_percent": 36, "width_of_hyperbolic_range_eV": 0.0, "absorption_of_a_small_sphere_in_water_um2_per_um3": {"400 to 700 nm": 22, "700 to 1350 nm": 6.1}, "mean_interband_ε2_from_800_to_2500_nm": 42}, "ground_state": {"method": "r²SCAN", "program": "our DFT code", "energy_above_hull_meV_per_atom": 5, "magnetic_order_without_4f_moments": "none"}, "notes_on_the_results": {"notes": ["The free electrons' plasma energy is 3.19 eV (3.3 across c and 3.0 along c). With the transitions between bands, the lowest plasmon lies at 11.40 eV, where the mean ε₁ rises through zero and ε₂, with the free electrons' part, is 0.18.", "Up to 8 eV, the mean ε₂ of the transitions between bands has a local peak of 13 at 2.5 eV. It is already over 1 at 0.3 eV, the lowest energy that is looked at, so no onset is given. A clear window, in which it stays under 1 just above the plasmon, is looked for only where the plasmon lies under 5 eV.", "The absorption of a small sphere of it in water has no strong, clear peak between 0.5 and 5 eV, but rises to 97 μm² per μm³ by 5 eV. The sphere's plasmon needs ε₁ near −3.5 and a small ε₂."]}, "run_times": {"this_property": ["Our DFT code, r²SCAN single point with independent-particle optics (12 atoms, 245 k-points, 106 empty bands): 9.5 min on 4 vCPUs (AMD EPYC)."]}}